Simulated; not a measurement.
{"formula": "PbZr3O4F6", "space_group": "Fm-3m", "property": "elastic stiffness", "method": {"name": "r²SCAN, from the stresses under strains of about 1% with the atoms relaxed, at 0 K", "program": "dft", "known_error": "In our tests of r²SCAN on semiconductors and insulators without moments, the bulk modulus was typically 6% from the measured one (167 crystals), and the shear modulus 4%, mostly too high (57)."}, "notes": ["The constants are the independent ones, in Voigt's notation.", "The first three moduli are a polycrystal's, as Hill's means of Reuss's and Voigt's bounds, and they give the sound speeds and the Debye temperature. The hydrostatic bulk modulus is a single crystal's, in the limit of zero pressure. The minimum conductivity is Cahill's estimate of what vibrations alone would carry in the same solid fully disordered, at high temperature, and isn't the crystal's.", "An elastically stable crystal can still have unstable vibrations.", "The values leave out spin–orbit coupling.", "The remaining notes are on the crystal's structure and ground state.", "The gap in r²SCAN is typically 20 to 30% too narrow, by our tests.", "With spin–orbit coupling a gap in r²SCAN is usually too narrow, so it needn't be nearer the real one than the gap without."], "values": {"bulk_modulus_GPa": 175, "shear_modulus_GPa": 73.2, "young_modulus_GPa": 193, "poisson_ratio": 0.32, "elastically_stable": true, "elastic_constants_GPa": {"C11": 260, "C12": 132, "C44": 80.3}, "density_g_per_cm3": 6.67, "hydrostatic_bulk_modulus_GPa": 175, "bulk_modulus_bounds_GPa": [175, 175], "shear_modulus_bounds_GPa": [72.7, 73.7], "universal_anisotropy_index": 0.06, "bulk_over_shear_modulus": 2.38, "young_moduli_along_x_y_z_GPa": [170, 170, 170], "linear_compressibilities_along_x_y_z_per_TPa": [1.91, 1.91, 1.91], "longitudinal_sound_speed_km_per_s": 6.39, "transverse_sound_speed_km_per_s": 3.31, "mean_sound_speed_km_per_s": 3.71, "debye_temperature_K": 486, "minimum_lattice_thermal_conductivity_W_per_m_K": 1.4}, "structure": {"cell": {"a": 10.947}, "sites": [["Pb", "8c", 0.25, 0.25, 0.25], ["Zr", "24e", 0.2769, 0, 0], ["O", "32f", 0.3841, 0.3841, 0.3841], ["F", "48h", 0, 0.164, 0.164]], "relaxed_in": "r²SCAN", "starting_structure": "a calculated one from the Materials Project"}, "ground_state": {"method": "r²SCAN", "program": "dft", "energy_above_hull_meV_per_atom": 0, "magnetic_order": "none"}, "run_times": {"this_property": ["r²SCAN relaxation in a fixed cell for the elastic constants, 3 runs (28 atoms, 4×4×4 k-mesh): from 9 s (2 steps) to 25 s (5 steps) on 16 vCPUs (AMD EPYC), summing to 57 s."]}}